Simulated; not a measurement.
{"formula": "BaSrAg2P2", "space_group": "P-3m1", "property": "surface energy and band edges", "of": {"face": "(0 0 0 1)", "termination": "half a plane of Sr, with AgP at 2.02 Å beneath it as cut"}, "method": {"name": "r²SCAN+rVV10 on a slab, with HSE06 for the band edges that are marked so", "program": "dft", "known_error": "In our tests on ten faces, ionisation energies were on average 0.4 eV off in HSE06 and 0.8 in r²SCAN, and up to 1.1 and 1.7 too low (MgO), and seven faces' affinities 0.3 and 0.4 eV off on average, and up to 0.9 and 1.2; the surface energy is untested."}, "notes": ["The band edges given are the crystal's own.", "The surface stress is rough: in our test on one face of a metal, it went from 0.8 to 1.9 N/m with the mesh and the thickness.", "The cut leaves half of one plane on each side, and a face that ends in a whole plane can have very different values.", "The cut breaks 17.6 Sr–Ag (3.25 Å) and 17.6 Sr–P (3.28 Å) bonds per nm², for the two new faces together.", "The Sr–Ag pairs were taken for bonds by their distances alone. Here those atoms are at most weakly bonded to each other, so those pairs are better read as contacts.", "The slab is bare and stoichiometric. A learned potential (PET-OMat) chose its cut and starting positions, from which r²SCAN+rVV10 relaxed it, with its middle held. A reconstruction may have been missed."], "caution": "Some of these results are doubtful; see the notes after them.", "values": {"surface_energy_J_per_m2": 1.12, "ionisation_energy_eV": 1.47, "electron_affinity_eV": 1.1, "ionisation_energy_hse06_eV": 1.21, "electron_affinity_hse06_eV": 0.48, "work_function_eV": 1.64, "gap_at_face_eV": 0.0, "tensile_surface_stress_averaged_over_directions_N_per_m": 0.1, "outer_atoms_move_out_from_slab_middle_A": {"Sr": -0.37}}, "structure": {"cell": {"a": 4.438, "c": 8.541}, "sites": [["Ba", "1a", 0, 0, 0], ["Sr", "1b", 0, 0, 0.5], ["Ag", "2d", "1/3", "2/3", 0.2654], ["P", "2d", "1/3", "2/3", 0.739]], "relaxed_in": "r²SCAN+rVV10", "starting_structure": "a calculated one from the Open Quantum Materials Database", "slab": {"atoms": 36, "thickness_A": 25.6, "surface_cell": {"a": 4.44, "b": 7.69, "gamma": 90.0}}}, "ground_state": {"method": "r²SCAN+rVV10", "program": "dft", "energy_above_hull_meV_per_atom": 0, "magnetic_order": "none"}, "notes_on_the_results": {"notes": ["The ionisation energy lies outside the usual range, so it may be wrong.", "The face has states of its own at the Fermi level. Moments or a larger reconstruction could open a gap and lower the energy.", "In the slab's middle the Fermi level lies 0.2 eV under the crystal's gap. In a thick crystal, charge would pass between the face and the inside and bend the bands, so the ionisation energy and the affinity may be too low by about as much.", "HSE06 was run on a mesh that is coarse for a slab with no gap, so its band edges are less sure.", "HSE06 changes the step in potential across the face by 0.5 eV, far more than usual, so its band edges are less sure.", "Another cut of this face gives 1.03 J/m².", "The remaining notes are on the crystal's structure and ground state.", "In r²SCAN+rVV10, a gap as narrow as this crystal's is often half the real one, or less."]}, "run_times": {"this_property": ["The learned potential PET-OMat, first guess at the structure, which DFT may not use (6 atoms): 8 s on 4 vCPUs (Intel Xeon).", "The learned potential PET-OMat, screening and relaxations of candidate slabs, 4 runs (at most 128 atoms): from 18 s (1 face) to 2.5 min (13 faces) on 16 vCPUs, summing to 4.0 min.", "r²SCAN+rVV10 relaxation in a fixed cell, 10 runs (cell with vacuum): from 51 s (24 atoms, 15 k-points, 4 steps) to 19 min (72 atoms, 9 k-points, 5 steps) on 16 vCPUs, summing to 62 min.", "r²SCAN+rVV10 single point, 15 runs: from 7 s (12 atoms, 112 k-points) to 4.5 min (36 atoms, 104 k-points, cell with vacuum) on 16 vCPUs, summing to 19 min.", "r²SCAN+rVV10 single point (6 atoms, 252 k-points): 31 s on 4 vCPUs (AMD EPYC).", "r²SCAN+rVV10 single point with band energies, 3 runs (cell with vacuum): from 85 s (42 atoms, 21 k-points, bands at 21 k-points) to 10 min (72 atoms, 12 k-points, bands at 17 k-points) on 16 vCPUs (AMD EPYC), summing to 17 min.", "r²SCAN+rVV10 single point with band energies, 2 runs (6 atoms, bands at 1 k-point): 8 s (196 k-points) and 9 s (144 k-points) on 4 vCPUs.", "HSE06 single point with band energies (6 atoms, 144 k-points, bands at 1 k-point): 19 s on 16 vCPUs (AMD EPYC).", "HSE06 single point, 3 runs (cell with vacuum): from 4.5 min (24 atoms, 15 k-points) to 19 min (30 atoms, 8 k-points) on 16 vCPUs (AMD EPYC), summing to 33 min.", "HSE06 single point (48 atoms, 4 k-points, cell with vacuum): 14 min on 32 vCPUs (AMD EPYC).", "Together these used 44 vCPU-hours.", "These runs were for 4 cuts of its faces together."]}}